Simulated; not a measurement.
{"formula": "Li2NiCoF6", "space_group": "R3", "property": "Bader charges", "method": {"name": "r²SCAN+U (U = 2.4 eV on Ni and 2.3 eV on Co), with Bader's analysis of the density", "program": "our DFT code", "known_error": "In our tests on over 100 crystals, our DFT code's and VASP's mean charges of an element differed by 0.01 e in the median, and by about 0.3 e at most, in perchlorates, where our DFT code's match a calculation with all the electrons."}, "notes": ["A Bader charge is not an oxidation state: in a salt it's usually smaller, and in an alloy it also counts how the atoms share the space.", "Our own script averages the atoms' charges, and gives any maximum of the density on a bond between two like atoms of a non-metal or metalloid to those atoms.", "The remaining notes are on the crystal's structure and ground state.", "In our tests on five chlorides and bromides, the gap in r²SCAN with a U was up to 1.5 eV too narrow. We have tested no fluoride, whose gap may be several eV too narrow.", "r²SCAN+U can choose the wrong magnetic order, or give one to a crystal that really has none."], "structure": {"cell": {"a": 5.066, "c": 13.758}, "sites": [["Li", "3a", 0, 0, 0], ["Li", "3a", 0, 0, 0.4979], ["Ni", "3a", 0, 0, 0.7031], ["Co", "3a", 0, 0, 0.2065], ["F", "9b", 0.0228, 0.6702, 0.7755], ["F", "9b", 0.0234, 0.3608, 0.2761]], "relaxed_in": "r²SCAN+U (U = 2.4 eV on Ni and 2.3 eV on Co)", "starting_structure": "a calculated one from the Alexandria database"}, "values": {"mean_charges_e": {"Li": 0.92, "Ni": 1.49, "Co": 1.55, "F": -0.81}, "mean_basin_volumes_Å3": {"Li": 2.9, "Ni": 8.8, "Co": 9.2, "F": 13.0}}, "ground_state": {"method": "r²SCAN+U", "program": "our DFT code", "energy_above_hull_meV_per_atom": 14, "magnetic_order": "ferrimagnetic"}, "run_times": {"this_property": ["Our DFT code, r²SCAN+U single point with Bader charges (10 atoms, 432 k-points, spin-polarised): 28 s on 16 vCPUs (Intel Xeon)."]}}